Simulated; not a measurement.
{"formula": "WMo2Te2Se4", "space_group": "P3m1", "property": "second-order optical susceptibility", "method": {"name": "r²SCAN perturbation theory to third order, for the electrons at low frequency with the ions held, on the structure from r²SCAN+rVV10", "program": "The DFT code, with our own scripts for the figures over directions", "known_error": "The error of these figures isn't known, since our tests against measurement counted no such run."}, "notes": ["The response has local fields but no excitons, and keeps r²SCAN's own gap, which is about 0.9 eV on its k-mesh, though a mesh can miss the band edges.", "The values leave out spin–orbit coupling.", "The remaining notes are on the crystal's structure and ground state.", "Without spin–orbit coupling, a narrow gap in r²SCAN+rVV10 of a compound of Sb, Te, Hg or Tl can be too wide as well as too narrow."], "caution": "Some of these results are doubtful; see the notes after them.", "structure": {"cell": {"a": 3.375, "c": 20.874}, "sites": [["W", "1a", 0, 0, 0], ["Mo", "1a", 0, 0, 0.3411], ["Mo", "1b", "1/3", "2/3", 0.67], ["Te", "1a", 0, 0, 0.5809], ["Te", "1a", 0, 0, 0.759], ["Se", "1b", "1/3", "2/3", 0.0785], ["Se", "1b", "1/3", "2/3", 0.2628], ["Se", "1b", "1/3", "2/3", 0.4194], ["Se", "1b", "1/3", "2/3", 0.9214]], "relaxed_in": "r²SCAN+rVV10", "starting_structure": "a calculated one from the Alexandria database"}, "values": {"powder_d_pm_per_V": null, "largest_d_with_pump_and_harmonic_polarised_alike_pm_per_V": null}, "ground_state": {"method": "r²SCAN+rVV10", "program": "dft", "energy_above_hull_meV_per_atom": 39, "magnetic_order": "none"}, "notes_on_the_results": {"notes": ["This run failed a check, so its figures are only in these notes, as calculated, and aren't given as values. In r²SCAN+rVV10 the least direct gap is only 0.69 eV, under our limit of 0.7 eV, below which a response of third order depends strongly on the gap, and may not be converged.", "d = χ⁽²⁾/2 in pm/V, with x along a and z along c: d₂₂ = −10.8, d₃₁ = +7.60, d₃₃ = +1.61, and symmetry gives the rest.", "Kurtz and Perry's root mean square over orientations, as for a powder, is 10.7 pm/V. With the pump and its harmonic polarised alike, d reaches 16.1 pm/V, at θ = 66° from z and φ = 30° from x.", "The electrons' refractive index at low frequency is 4.072 for light polarised across c and 2.491 along it. Miller's ratio, the powder's d over the cube of the mean susceptibility of 12.1, is 0.006 pm/V. The run bounds its own numerical error at 0.01 pm/V in an entry of d.", "The remaining notes are on the crystal's structure and ground state.", "In a separate calculation of its elastic constants at 0 K, a strain lowered the structure's energy, so it came out mechanically unstable. These values are for it undistorted."]}, "run_times": {"this_property": ["r²SCAN DFPT Raman tensors and χ⁽²⁾ with their ground state (9 atoms, 98 k-points, 588-point k-mesh for the density and further k-points of its own for the field's response): 41 min on 16 vCPUs (Intel Xeon)."]}}